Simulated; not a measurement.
{"formula": "LaLuO3", "space_group": "Pnma", "property": "point defect", "of": {"defect": "Zr on Lu's site"}, "method": {"name": "HSE06 supercell at one k-point, with the atoms held where r²SCAN left them after a search in PBEsol, and corrected for its size", "program": "VASP 6.6.1, with our DFT code for the band gap and the permittivities, and pydefect 0.10.1 for the correction", "known_error": "Twenty donors' levels were 0.13 eV from measured ones on average, but the eight deeper than 0.1 eV were 0.3 off and the worst 1.2."}, "notes": ["Charges from +1 to −3 were calculated, in a supercell of 80 atoms whose images lie 11.6 Å apart. There, at one mean-value k-point, away from Γ, VASP relaxed 23 defect structures with PBEsol, and then, with r²SCAN, the best at each charge that the defect held. A relaxation stops, often at its first step in the second functional, once it is predicted to gain under 4 meV more in the first or 8 meV in the second, and that gain is counted. One that runs out of steps may have up to 50 meV left. The size correction (after Kumagai and Oba) uses a static permittivity of 27 to 39 by axis.", "VASP then ran HSE06 on five of the defect's structures and on the perfect cell, with the atoms held. Those are the states that were stable in r²SCAN or might become so, with any other spin that lay lowest in PBEsol but that neither of the two could hold, and the hybrid hasn't tested any other charge. The valence-band top is the perfect cell's highest level, moved by r²SCAN's step from its k-point to the true top, and the gap of 6.4 eV is HSE06's by our DFT code.", "Where Zr has a partly filled d or f shell, its levels are less sure, since its structures and spins come from semilocal functionals, and a hybrid too can misplace such a shell. Much of the conduction-band bottom lies on La, whose 4f levels r²SCAN misplaces, so the defect's levels are less sure than usual.", "Only the nearest neighbours are listed, so longer bonds may be left out.", "The remaining notes are on the crystal's structure and ground state.", "The gap in r²SCAN is typically 20 to 30% too narrow, by our tests."], "caution": "Some of these results are doubtful; see the notes after them.", "values": {"host_band_gap_eV": 6.36, "stable_charges": [1, 0, -2, -3], "transition_levels": [{"charges": "+1/0", "above_valence_band_eV": 5.26, "below_conduction_band_eV": 1.1}, {"charges": "0/-2", "above_valence_band_eV": 5.44, "below_conduction_band_eV": 0.93}, {"charges": "-2/-3", "above_valence_band_eV": 5.65, "below_conduction_band_eV": 0.71}]}, "structure": {"cell": {"a": 6.009, "b": 8.373, "c": 5.818}, "sites": [["La", "4c", 0.0491, 0.25, 0.4856], ["Lu", "4a", 0, 0, 0], ["O", "4c", 0.4498, 0.25, 0.62], ["O", "8d", 0.1963, 0.5637, 0.6947]], "relaxed_in": "r²SCAN", "starting_structure": "a calculated one from the Materials Project"}, "ground_state": {"method": "r²SCAN", "program": "our DFT code", "energy_above_hull_meV_per_atom": 0, "magnetic_order": "none"}, "notes_on_the_results": {"notes": ["As the Fermi level rises through the gap, the defect's charge goes from +1 to 0, then −2, then −3. (+1/0) lies 5.26 eV above the valence-band top and 1.10 eV below the conduction-band bottom. (0/−2) lies 5.44 eV above the valence-band top and 0.93 eV below the conduction-band bottom. It takes more than one electron at once (negative U), and there the charge −1 lies 0.12 eV higher. (−2/−3) lies 5.65 eV above the valence-band top and 0.71 eV below the conduction-band bottom.", "Counting from the valence-band top, the study from r²SCAN's energies, in the same gap, has (+1/0) at 5.10 eV; (0/−2) at 5.37 eV; (−2/−3) at 5.55 eV.", "At a charge of +1, it has 6 O at 2.12 Å, where Lu had 6 O at 2.20 to 2.23 Å. At a charge of 0, with one unpaired electron and 70% of the atoms' spin on one Zr, it has 6 O at 2.17 Å, where Lu had 6 O at 2.20 to 2.23 Å. At a charge of −2, with one unpaired electron and 57% of the atoms' spin on one Zr, it has 6 O at 2.21 to 2.46 Å, where Lu had 6 O at 2.20 to 2.23 Å, and lies 0.4 Å off the site, and one O atom has moved 1.1 Å off its site. At a charge of −3, it has 6 O at 2.21 to 2.54 Å, where Lu had 6 O at 2.20 to 2.23 Å, and lies 0.4 Å off the site, and one O atom has moved 1.2 Å off its site.", "In r²SCAN another spin lay about as low at a charge of −3. The hybrid may not have been run with that spin, so such a charge may be more stable than it seems here.", "HSE06 often makes so wide a gap too narrow, by a few tenths of an eV or, in the widest, by over 2 eV, so levels may lie further from one edge or both than is given, and one just inside the true gap may be missed."]}, "run_times": {"this_property": ["Our DFT code, r²SCAN single point (20 atoms, 36 k-points): 9 s on 4 vCPUs (Intel Xeon 6975P-C).", "Our DFT code, HSE06 single point with band energies (20 atoms, 24 k-points, bands at 1 k-point): 79 s on 16 vCPUs (AMD EPYC).", "Our DFT code, r²SCAN single point with band energies (20 atoms, 64 k-points, bands at 4 k-points): 56 s on 4 vCPUs (Intel Xeon).", "Our DFT code, r²SCAN DFPT Γ-point phonons, permittivity and Born charges with their ground state (20 atoms, 36 k-points, further k-points of its own for the field's response): 2.8 min on 4 vCPUs (Intel Xeon 6975P-C).", "pydefect, finite-size charge corrections, 29 runs: 2 to 6 s each on 4 vCPUs, summing to 78 s.", "Its runs, timed or not, include those on the perfect crystal, and the semilocal search for the defect's structures."]}}